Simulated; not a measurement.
{"formula": "HfTiFe4", "space_group": "F-43m", "property": "magnetic ground state among collinear orders", "method": {"name": "r²SCAN", "program": "dft", "known_error": "On metals of V to Ni other than oxides and halides in our tests, it told rightly whether a magnet has a net moment or is an antiferromagnet in 82 of 96, made strong magnets' net moments 14% too large on average, and gave moments to 13 of 22 that have no magnetic order. Its competing phases and elements may have used one too. Put on one zero, their energies agreed within 0.13 meV per atom in nine of ten, but about one magnetic run in fifty ended in another state."}, "notes": ["The moments are spins alone, and a site's is that within a sphere whose radius is about 0.4 of its atom's shortest bond.", "The values with spin–orbit coupling rest on a further run, with no atom moved and the spins started along c. All the others leave it out.", "The polarisation is averaged over about 0.1 eV.", "Moments that are too large can reverse the polarisation's sign, as they do in iron.", "In our tests r²SCAN made most magnetic metals' net moments too large, a few by over half. A weak moment can be several times too large, and even a large one may not be real."], "caution": "Some of these results are doubtful; see the notes after them.", "structure": {"cell": {"a": 6.934}, "sites": [["Hf", "4a", 0, 0, 0], ["Ti", "4c", 0.25, 0.25, 0.25], ["Fe", "16e", 0.6248, 0.6248, 0.6248]], "relaxed_in": "r²SCAN", "starting_structure": "a calculated one from the Alexandria database"}, "values": {"magnetic_order": "ferrimagnetic", "kind_of_order_is_decided_in_this_method": true, "net_moment_μB_per_formula_unit": 7.11, "magnetisation_T": 0.99, "site_moments_μB": {"Hf": -0.51, "Ti": -1.14, "Fe": 2.49}, "spin_polarisation_at_fermi_level_percent": 4, "with_spin_orbit": {"sizes_of_spin_moments_μB": {"Hf": 0.51, "Ti": 1.16, "Fe": 2.48}, "net_spin_moment_μB_per_formula_unit": 7.08}, "without_it_on_the_same_k_points": {"sizes_of_spin_moments_μB": {"Hf": 0.51, "Ti": 1.16, "Fe": 2.48}, "net_spin_moment_μB_per_formula_unit": 7.08}, "list_of_orders": [{"order": "the ground state's order (spins opposed in none of the Fe–Fe pairs at 2.45 Å and all of the Fe–Ti pairs at 2.87 Å)", "energy_meV_per_magnetic_atom": 0}, {"order": "spins opposed in 1/4 of the Fe–Fe pairs at 2.45 Å and half of the Fe–Ti pairs at 2.87 Å (0.4 μB on Ti)", "energy_meV_per_magnetic_atom": 190}, {"order": "spins opposed in 1/4 of the Fe–Fe pairs at 2.45 Å and 3/4 of the Fe–Ti pairs at 2.87 Å (0.6 μB on Ti)", "energy_meV_per_magnetic_atom": 193}]}, "ground_state": {"method": "r²SCAN", "program": "dft", "energy_above_hull_meV_per_atom": 0}, "notes_on_the_results": {"notes": ["By their coarse meshes of k-points, the list's energies can be several meV off.", "Learned potentials relaxed some other structures of this formula and put them higher, and DFT didn't calculate them, so one may still be lower.", "This is the lowest state found from 13 collinear starts. The list's distances and energies, per Fe, are from rougher runs with fewer k-points, on the structure relaxed from parallel spins. Some spins of a parallel start turned over by themselves, so there is no relaxed parallel state to compare with. The list leaves out further states, from +255 up."]}}